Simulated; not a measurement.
{"series": "on β-Si₃N₄(0001) with 6.0 NH₂ and 6.0 NH per nm²: first MMe₃ binds at N–H and loses Me as CH₄; and in this step N₂H₄ replaces the grafted group's Me with NHNH₂, releasing CH₄", "what_changes": "the central atom M", "about": "These values are gathered from the members' own records, and the series may have further members that aren't given here. A pair of members is compared in the methods that have both. The methods disagree on it if two put it in opposite orders, each by more than any stated margin, and it's otherwise too close to tell if one is within that margin. Signs are counted likewise. A percentage is null where the mean size is within the margin. Agreement between methods doesn't show that they're right.", "quantities": [{"quantity": "the barrier from the lowest earlier minimum on the surface to the saddle, in eV", "methods_and_checks": ["Plane-wave PAW DFT on slabs in VASP 6.6.1, with no zero-point terms. A learned potential proposed the structures, r²SCAN+rVV10 converged them, and any other method is a single point on those. This sort of step missed our check against measurements. Against 4 measured apparent activation energies, of silanes with silica's OH and of water with Al–CH₃, with zero-point terms added, r²SCAN+rVV10 was off by 0.27 eV on average (31% of their mean size), and too low in 2. On the same structures the error was 0.26 eV (30%) in HSE06-D3(BJ), 0.28 eV (33%) in rev-vdW-DF2, 0.48 eV (56%) in RPBE. Of 5 differences over 0.3 eV between those cases, r²SCAN+rVV10 had the right sign in 3, and was off by 0.45 eV (55%) on average. One reference was measured in supercritical CO₂, and one is our slope through two measured rates. No barrier of a metal precursor, or on a nitride, was checked. As a rough test of energies, one molecule's ligand exchanges in r²SCAN+rVV10 released this share of a whole cycle's measured heat, which includes the film's condensation: 72% for Al₂O₃. These checks, and any counts of repeated searches, are from calculations in our DFT code, another code. On our DFT code's structures for 81 cases, VASP's barriers and energies differed from that code's by a mean 0.016 eV in r²SCAN+rVV10 (1.4% of their mean size), by 0.009 eV or less in HSE06-D3(BJ) and RPBE (under 1%), and by 0.031 eV in rev-vdW-DF2 (3%). In the 38 quickest of 64 cases that were repeated whole, r²SCAN+rVV10's values differed by a median 0.013 eV (1%). But three of those searches ended with another path or site, and had values up to fourfold, or 1.5 eV, apart. RPBE has no dispersion term, so can put a state that dispersion binds, as it does a large adsorbed molecule, far too high. The methods' agreement is therefore also counted without it. A value “on a cluster” is a hybrid's on the slab, corrected to the named method on a cluster that is cut from it, and so isn't independent of that hybrid's."], "members": [{"member": "Al", "note": "Its own record lists a doubt.", "r²SCAN+rVV10": 1.51, "CCSD(T) on a cluster": 1.57, "HSE06-D3(BJ)": 1.5, "rev-vdW-DF2": 1.4, "RPBE": 1.6, "ωB97M-V on a cluster": 1.54}, {"member": "Ga", "r²SCAN+rVV10": 1.49, "HSE06-D3(BJ)": 1.57, "rev-vdW-DF2": 1.46, "RPBE": 1.63, "ωB97M-V on a cluster": 1.69}, {"member": "In", "note": "Its own record lists a doubt.", "r²SCAN+rVV10": 1.46, "HSE06-D3(BJ)": 1.52, "rev-vdW-DF2": 1.51, "RPBE": 1.92, "ωB97M-V on a cluster": 1.58}], "agreement": {"margin": 0.03, "all methods but CCSD(T) on a cluster and RPBE and ωB97M-V on a cluster": {"on_each_member's_sign": {"agree": 3, "disagree": 0}, "on_each_pair's_order": {"agree": 0, "disagree": 2, "too_close_to_tell": 1}}, "all methods": {"on_each_member's_sign": {"agree": 3, "disagree": 0}, "on_each_pair's_order": {"agree": 0, "disagree": 2, "too_close_to_tell": 1}}, "HSE06-D3(BJ) against r²SCAN+rVV10": {"on_each_member's_sign": {"agree": 3, "disagree": 0}, "on_each_pair's_order": {"agree": 0, "disagree": 0, "too_close_to_tell": 3}, "mean_difference": 0.0433, "mean_absolute_difference_as_percent_of_the_mean_size": 3.4, "mean_absolute_difference_in_changes_between_members_as_percent_of_their_mean_size": 180.0}, "rev-vdW-DF2 against r²SCAN+rVV10": {"on_each_member's_sign": {"agree": 3, "disagree": 0}, "on_each_pair's_order": {"agree": 0, "disagree": 1, "too_close_to_tell": 2}, "mean_difference": -0.03, "mean_absolute_difference_as_percent_of_the_mean_size": 4.3, "mean_absolute_difference_in_changes_between_members_as_percent_of_their_mean_size": 320.0}, "RPBE against r²SCAN+rVV10": {"on_each_member's_sign": {"agree": 3, "disagree": 0}, "on_each_pair's_order": {"agree": 0, "disagree": 1, "too_close_to_tell": 2}, "mean_difference": 0.23, "mean_absolute_difference_as_percent_of_the_mean_size": 15.5, "mean_absolute_difference_in_changes_between_members_as_percent_of_their_mean_size": 740.0}, "ωB97M-V on a cluster against r²SCAN+rVV10": {"on_each_member's_sign": {"agree": 3, "disagree": 0}, "on_each_pair's_order": {"agree": 0, "disagree": 1, "too_close_to_tell": 2}, "mean_difference": 0.117, "mean_absolute_difference_as_percent_of_the_mean_size": 7.8, "mean_absolute_difference_in_changes_between_members_as_percent_of_their_mean_size": 340.0}}}, {"quantity": "the largest rise on the whole way from the reactants to the products, any desorption included, in eV", "methods_and_checks": ["Plane-wave PAW DFT on slabs in VASP 6.6.1, with no zero-point terms. A learned potential proposed the structures, r²SCAN+rVV10 converged them, and any other method is a single point on those. This sort of step missed our check against measurements. Against 4 measured apparent activation energies, of silanes with silica's OH and of water with Al–CH₃, with zero-point terms added, r²SCAN+rVV10 was off by 0.27 eV on average (31% of their mean size), and too low in 2. On the same structures the error was 0.26 eV (30%) in HSE06-D3(BJ), 0.28 eV (33%) in rev-vdW-DF2, 0.48 eV (56%) in RPBE. Of 5 differences over 0.3 eV between those cases, r²SCAN+rVV10 had the right sign in 3, and was off by 0.45 eV (55%) on average. One reference was measured in supercritical CO₂, and one is our slope through two measured rates. No barrier of a metal precursor, or on a nitride, was checked. As a rough test of energies, one molecule's ligand exchanges in r²SCAN+rVV10 released this share of a whole cycle's measured heat, which includes the film's condensation: 72% for Al₂O₃. These checks, and any counts of repeated searches, are from calculations in our DFT code, another code. On our DFT code's structures for 81 cases, VASP's barriers and energies differed from that code's by a mean 0.016 eV in r²SCAN+rVV10 (1.4% of their mean size), by 0.009 eV or less in HSE06-D3(BJ) and RPBE (under 1%), and by 0.031 eV in rev-vdW-DF2 (3%). In the 38 quickest of 64 cases that were repeated whole, r²SCAN+rVV10's values differed by a median 0.013 eV (1%). But three of those searches ended with another path or site, and had values up to fourfold, or 1.5 eV, apart. RPBE has no dispersion term, so can put a state that dispersion binds, as it does a large adsorbed molecule, far too high. The methods' agreement is therefore also counted without it. A value “on a cluster” is a hybrid's on the slab, corrected to the named method on a cluster that is cut from it, and so isn't independent of that hybrid's."], "members": [{"member": "Al", "note": "Its own record lists a doubt.", "r²SCAN+rVV10": 1.51, "CCSD(T) on a cluster": 1.57, "HSE06-D3(BJ)": 1.5, "rev-vdW-DF2": 1.4, "RPBE": 1.6, "ωB97M-V on a cluster": 1.54}, {"member": "Ga", "r²SCAN+rVV10": 1.49, "HSE06-D3(BJ)": 1.57, "rev-vdW-DF2": 1.46, "RPBE": 1.63, "ωB97M-V on a cluster": 1.69}, {"member": "In", "note": "Its own record lists a doubt.", "r²SCAN+rVV10": 1.46, "HSE06-D3(BJ)": 1.52, "rev-vdW-DF2": 1.51, "RPBE": 1.92, "ωB97M-V on a cluster": 1.58}], "agreement": {"margin": 0.03, "all methods but CCSD(T) on a cluster and RPBE and ωB97M-V on a cluster": {"on_each_member's_sign": {"agree": 3, "disagree": 0}, "on_each_pair's_order": {"agree": 0, "disagree": 2, "too_close_to_tell": 1}}, "all methods": {"on_each_member's_sign": {"agree": 3, "disagree": 0}, "on_each_pair's_order": {"agree": 0, "disagree": 2, "too_close_to_tell": 1}}, "HSE06-D3(BJ) against r²SCAN+rVV10": {"on_each_member's_sign": {"agree": 3, "disagree": 0}, "on_each_pair's_order": {"agree": 0, "disagree": 0, "too_close_to_tell": 3}, "mean_difference": 0.0433, "mean_absolute_difference_as_percent_of_the_mean_size": 3.4, "mean_absolute_difference_in_changes_between_members_as_percent_of_their_mean_size": 180.0}, "rev-vdW-DF2 against r²SCAN+rVV10": {"on_each_member's_sign": {"agree": 3, "disagree": 0}, "on_each_pair's_order": {"agree": 0, "disagree": 1, "too_close_to_tell": 2}, "mean_difference": -0.03, "mean_absolute_difference_as_percent_of_the_mean_size": 4.3, "mean_absolute_difference_in_changes_between_members_as_percent_of_their_mean_size": 320.0}, "RPBE against r²SCAN+rVV10": {"on_each_member's_sign": {"agree": 3, "disagree": 0}, "on_each_pair's_order": {"agree": 0, "disagree": 1, "too_close_to_tell": 2}, "mean_difference": 0.23, "mean_absolute_difference_as_percent_of_the_mean_size": 15.5, "mean_absolute_difference_in_changes_between_members_as_percent_of_their_mean_size": 740.0}, "ωB97M-V on a cluster against r²SCAN+rVV10": {"on_each_member's_sign": {"agree": 3, "disagree": 0}, "on_each_pair's_order": {"agree": 0, "disagree": 1, "too_close_to_tell": 2}, "mean_difference": 0.117, "mean_absolute_difference_as_percent_of_the_mean_size": 7.8, "mean_absolute_difference_in_changes_between_members_as_percent_of_their_mean_size": 340.0}}}, {"quantity": "the saddle's energy from the gas, in eV", "methods_and_checks": ["Plane-wave PAW DFT on slabs in VASP 6.6.1, with no zero-point terms. A learned potential proposed the structures, r²SCAN+rVV10 converged them, and any other method is a single point on those. This sort of step missed our check against measurements. Against 4 measured apparent activation energies, of silanes with silica's OH and of water with Al–CH₃, with zero-point terms added, r²SCAN+rVV10 was off by 0.27 eV on average (31% of their mean size), and too low in 2. On the same structures the error was 0.26 eV (30%) in HSE06-D3(BJ), 0.28 eV (33%) in rev-vdW-DF2, 0.48 eV (56%) in RPBE. Of 5 differences over 0.3 eV between those cases, r²SCAN+rVV10 had the right sign in 3, and was off by 0.45 eV (55%) on average. One reference was measured in supercritical CO₂, and one is our slope through two measured rates. No barrier of a metal precursor, or on a nitride, was checked. As a rough test of energies, one molecule's ligand exchanges in r²SCAN+rVV10 released this share of a whole cycle's measured heat, which includes the film's condensation: 72% for Al₂O₃. These checks, and any counts of repeated searches, are from calculations in our DFT code, another code. On our DFT code's structures for 81 cases, VASP's barriers and energies differed from that code's by a mean 0.016 eV in r²SCAN+rVV10 (1.4% of their mean size), by 0.009 eV or less in HSE06-D3(BJ) and RPBE (under 1%), and by 0.031 eV in rev-vdW-DF2 (3%). In the 38 quickest of 64 cases that were repeated whole, r²SCAN+rVV10's values differed by a median 0.013 eV (1%). But three of those searches ended with another path or site, and had values up to fourfold, or 1.5 eV, apart. RPBE has no dispersion term, so can put a state that dispersion binds, as it does a large adsorbed molecule, far too high. The methods' agreement is therefore also counted without it. A value “on a cluster” is a hybrid's on the slab, corrected to the named method on a cluster that is cut from it, and so isn't independent of that hybrid's."], "members": [{"member": "Al", "note": "Its own record lists a doubt.", "r²SCAN+rVV10": 0.93, "CCSD(T) on a cluster": 1.07, "HSE06-D3(BJ)": 0.98, "rev-vdW-DF2": 0.92, "RPBE": 1.55, "ωB97M-V on a cluster": 1.03}, {"member": "Ga", "r²SCAN+rVV10": 0.9, "HSE06-D3(BJ)": 1.01, "rev-vdW-DF2": 0.92, "RPBE": 1.34, "ωB97M-V on a cluster": 1.16}, {"member": "In", "note": "Its own record lists a doubt.", "r²SCAN+rVV10": 0.7, "HSE06-D3(BJ)": 0.83, "rev-vdW-DF2": 0.75, "RPBE": 1.3, "ωB97M-V on a cluster": 0.92}], "agreement": {"margin": 0.03, "all methods but CCSD(T) on a cluster and RPBE and ωB97M-V on a cluster": {"on_each_member's_sign": {"agree": 3, "disagree": 0}, "on_each_pair's_order": {"agree": 2, "disagree": 0, "too_close_to_tell": 1}}, "all methods": {"on_each_member's_sign": {"agree": 3, "disagree": 0}, "on_each_pair's_order": {"agree": 2, "disagree": 1}}, "HSE06-D3(BJ) against r²SCAN+rVV10": {"on_each_member's_sign": {"agree": 3, "disagree": 0}, "on_each_pair's_order": {"agree": 2, "disagree": 0, "too_close_to_tell": 1}, "mean_difference": 0.0967, "mean_absolute_difference_as_percent_of_the_mean_size": 11.5, "mean_absolute_difference_in_changes_between_members_as_percent_of_their_mean_size": 34.8}, "rev-vdW-DF2 against r²SCAN+rVV10": {"on_each_member's_sign": {"agree": 3, "disagree": 0}, "on_each_pair's_order": {"agree": 2, "disagree": 0, "too_close_to_tell": 1}, "mean_difference": 0.02, "mean_absolute_difference_as_percent_of_the_mean_size": 3.2, "mean_absolute_difference_in_changes_between_members_as_percent_of_their_mean_size": 26.1}, "RPBE against r²SCAN+rVV10": {"on_each_member's_sign": {"agree": 3, "disagree": 0}, "on_each_pair's_order": {"agree": 2, "disagree": 0, "too_close_to_tell": 1}, "mean_difference": 0.553, "mean_absolute_difference_as_percent_of_the_mean_size": 65.6, "mean_absolute_difference_in_changes_between_members_as_percent_of_their_mean_size": 78.3}, "ωB97M-V on a cluster against r²SCAN+rVV10": {"on_each_member's_sign": {"agree": 3, "disagree": 0}, "on_each_pair's_order": {"agree": 2, "disagree": 0, "too_close_to_tell": 1}, "mean_difference": 0.193, "mean_absolute_difference_as_percent_of_the_mean_size": 22.9, "mean_absolute_difference_in_changes_between_members_as_percent_of_their_mean_size": 69.6}}}, {"quantity": "the adsorption energy, in eV", "methods_and_checks": ["Plane-wave PAW DFT on slabs in VASP 6.6.1, with no zero-point terms. A learned potential proposed the structures, r²SCAN+rVV10 converged them, and any other method is a single point on those. This sort of step missed our check against measurements. Against 4 measured apparent activation energies, of silanes with silica's OH and of water with Al–CH₃, with zero-point terms added, r²SCAN+rVV10 was off by 0.27 eV on average (31% of their mean size), and too low in 2. On the same structures the error was 0.26 eV (30%) in HSE06-D3(BJ), 0.28 eV (33%) in rev-vdW-DF2, 0.48 eV (56%) in RPBE. Of 5 differences over 0.3 eV between those cases, r²SCAN+rVV10 had the right sign in 3, and was off by 0.45 eV (55%) on average. One reference was measured in supercritical CO₂, and one is our slope through two measured rates. No barrier of a metal precursor, or on a nitride, was checked. As a rough test of energies, one molecule's ligand exchanges in r²SCAN+rVV10 released this share of a whole cycle's measured heat, which includes the film's condensation: 72% for Al₂O₃. These checks, and any counts of repeated searches, are from calculations in our DFT code, another code. On our DFT code's structures for 81 cases, VASP's barriers and energies differed from that code's by a mean 0.016 eV in r²SCAN+rVV10 (1.4% of their mean size), by 0.009 eV or less in HSE06-D3(BJ) and RPBE (under 1%), and by 0.031 eV in rev-vdW-DF2 (3%). In the 38 quickest of 64 cases that were repeated whole, r²SCAN+rVV10's values differed by a median 0.013 eV (1%). But three of those searches ended with another path or site, and had values up to fourfold, or 1.5 eV, apart. RPBE has no dispersion term, so can put a state that dispersion binds, as it does a large adsorbed molecule, far too high. The methods' agreement is therefore also counted without it. A value “on a cluster” is a hybrid's on the slab, corrected to the named method on a cluster that is cut from it, and so isn't independent of that hybrid's."], "members": [{"member": "Al", "note": "Its own record lists a doubt. In its adsorbed state a bond of the surface's own has already changed.", "r²SCAN+rVV10": -0.58, "CCSD(T) on a cluster": -0.5, "HSE06-D3(BJ)": -0.52, "rev-vdW-DF2": -0.48, "RPBE": -0.05, "ωB97M-V on a cluster": -0.51}, {"member": "Ga", "r²SCAN+rVV10": -0.58, "HSE06-D3(BJ)": -0.55, "rev-vdW-DF2": -0.54, "RPBE": -0.08, "ωB97M-V on a cluster": -0.53}, {"member": "In", "note": "Its own record lists a doubt. In its adsorbed state a bond of the surface's own has already changed.", "r²SCAN+rVV10": -0.76, "HSE06-D3(BJ)": -0.69, "rev-vdW-DF2": -0.76, "RPBE": -0.61, "ωB97M-V on a cluster": -0.66}], "agreement": {"margin": 0.03, "all methods but CCSD(T) on a cluster and RPBE and ωB97M-V on a cluster": {"on_each_member's_sign": {"agree": 3, "disagree": 0}, "on_each_pair's_order": {"agree": 2, "disagree": 0, "too_close_to_tell": 1}}, "all methods": {"on_each_member's_sign": {"agree": 3, "disagree": 0}, "on_each_pair's_order": {"agree": 2, "disagree": 0, "too_close_to_tell": 1}}, "HSE06-D3(BJ) against r²SCAN+rVV10": {"on_each_member's_sign": {"agree": 3, "disagree": 0}, "on_each_pair's_order": {"agree": 2, "disagree": 0, "too_close_to_tell": 1}, "mean_difference": 0.0533, "mean_absolute_difference_as_percent_of_the_mean_size": 8.3, "mean_absolute_difference_in_changes_between_members_as_percent_of_their_mean_size": 22.2}, "rev-vdW-DF2 against r²SCAN+rVV10": {"on_each_member's_sign": {"agree": 3, "disagree": 0}, "on_each_pair's_order": {"agree": 2, "disagree": 0, "too_close_to_tell": 1}, "mean_difference": 0.0467, "mean_absolute_difference_as_percent_of_the_mean_size": 7.3, "mean_absolute_difference_in_changes_between_members_as_percent_of_their_mean_size": 55.6}, "RPBE against r²SCAN+rVV10": {"on_each_member's_sign": {"agree": 3, "disagree": 0}, "on_each_pair's_order": {"agree": 2, "disagree": 0, "too_close_to_tell": 1}, "mean_difference": 0.393, "mean_absolute_difference_as_percent_of_the_mean_size": 61.5, "mean_absolute_difference_in_changes_between_members_as_percent_of_their_mean_size": 211.1}, "ωB97M-V on a cluster against r²SCAN+rVV10": {"on_each_member's_sign": {"agree": 3, "disagree": 0}, "on_each_pair's_order": {"agree": 2, "disagree": 0, "too_close_to_tell": 1}, "mean_difference": 0.0733, "mean_absolute_difference_as_percent_of_the_mean_size": 11.5, "mean_absolute_difference_in_changes_between_members_as_percent_of_their_mean_size": 27.8}}}, {"quantity": "the reaction energy, in eV", "methods_and_checks": ["Plane-wave PAW DFT on slabs in VASP 6.6.1, with no zero-point terms. A learned potential proposed the structures, r²SCAN+rVV10 converged them, and any other method is a single point on those. This sort of step missed our check against measurements. Against 4 measured apparent activation energies, of silanes with silica's OH and of water with Al–CH₃, with zero-point terms added, r²SCAN+rVV10 was off by 0.27 eV on average (31% of their mean size), and too low in 2. On the same structures the error was 0.26 eV (30%) in HSE06-D3(BJ), 0.28 eV (33%) in rev-vdW-DF2, 0.48 eV (56%) in RPBE. Of 5 differences over 0.3 eV between those cases, r²SCAN+rVV10 had the right sign in 3, and was off by 0.45 eV (55%) on average. One reference was measured in supercritical CO₂, and one is our slope through two measured rates. No barrier of a metal precursor, or on a nitride, was checked. As a rough test of energies, one molecule's ligand exchanges in r²SCAN+rVV10 released this share of a whole cycle's measured heat, which includes the film's condensation: 72% for Al₂O₃. These checks, and any counts of repeated searches, are from calculations in our DFT code, another code. On our DFT code's structures for 81 cases, VASP's barriers and energies differed from that code's by a mean 0.016 eV in r²SCAN+rVV10 (1.4% of their mean size), by 0.009 eV or less in HSE06-D3(BJ) and RPBE (under 1%), and by 0.031 eV in rev-vdW-DF2 (3%). In the 38 quickest of 64 cases that were repeated whole, r²SCAN+rVV10's values differed by a median 0.013 eV (1%). But three of those searches ended with another path or site, and had values up to fourfold, or 1.5 eV, apart. RPBE has no dispersion term, so can put a state that dispersion binds, as it does a large adsorbed molecule, far too high. The methods' agreement is therefore also counted without it. A value “on a cluster” is a hybrid's on the slab, corrected to the named method on a cluster that is cut from it, and so isn't independent of that hybrid's."], "members": [{"member": "Al", "note": "Its own record lists a doubt.", "r²SCAN+rVV10": -1.58, "HSE06-D3(BJ)": -1.45, "rev-vdW-DF2": -1.51, "RPBE": -1.25}, {"member": "Ga", "r²SCAN+rVV10": -1.16, "HSE06-D3(BJ)": -1.03, "rev-vdW-DF2": -1.1, "RPBE": -0.88}, {"member": "In", "note": "Its own record lists a doubt.", "r²SCAN+rVV10": -0.96, "HSE06-D3(BJ)": -0.84, "rev-vdW-DF2": -0.89, "RPBE": -0.68}], "agreement": {"margin": 0.03, "all methods but RPBE": {"on_each_member's_sign": {"agree": 3, "disagree": 0}, "on_each_pair's_order": {"agree": 3, "disagree": 0}}, "all methods": {"on_each_member's_sign": {"agree": 3, "disagree": 0}, "on_each_pair's_order": {"agree": 3, "disagree": 0}}, "HSE06-D3(BJ) against r²SCAN+rVV10": {"on_each_member's_sign": {"agree": 3, "disagree": 0}, "on_each_pair's_order": {"agree": 3, "disagree": 0}, "mean_difference": 0.127, "mean_absolute_difference_as_percent_of_the_mean_size": 10.3, "mean_absolute_difference_in_changes_between_members_as_percent_of_their_mean_size": 1.6}, "rev-vdW-DF2 against r²SCAN+rVV10": {"on_each_member's_sign": {"agree": 3, "disagree": 0}, "on_each_pair's_order": {"agree": 3, "disagree": 0}, "mean_difference": 0.0667, "mean_absolute_difference_as_percent_of_the_mean_size": 5.4, "mean_absolute_difference_in_changes_between_members_as_percent_of_their_mean_size": 1.6}, "RPBE against r²SCAN+rVV10": {"on_each_member's_sign": {"agree": 3, "disagree": 0}, "on_each_pair's_order": {"agree": 3, "disagree": 0}, "mean_difference": 0.297, "mean_absolute_difference_as_percent_of_the_mean_size": 24.1, "mean_absolute_difference_in_changes_between_members_as_percent_of_their_mean_size": 8.1}}}]}